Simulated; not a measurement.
{"formula": "AsO2", "space_group": "Pc", "property": "spin–orbit splittings at the band edges", "method": {"name": "r²SCAN with spin–orbit coupling", "program": "dft", "known_error": "In our tests on 11 semiconductors with no atom heavier than tellurium, r²SCAN's split-off energies were typically 5% under the measured ones (in Carrier and Wei, arXiv:cond-mat/0403409), while its gaps are usually too narrow, and its spin splittings have had only one test against measurement (Sakano et al., arXiv:1205.3005)."}, "notes": ["The bands, and so the gap, were made self-consistent with spin–orbit coupling, with no atom moved.", "Coordinates of k are in the reciprocal axes of the conventional cell.", "The remaining notes are on the crystal's structure and ground state.", "The gap in r²SCAN+rVV10 is typically 20 to 30% too narrow, by our tests."], "structure": {"cell": {"a": 4.765, "b": 4.883, "c": 8.23, "beta": 119.64}, "sites": [["As", "2a", 0, 0.0832, 0], ["As", "2a", 0.4096, 0.3477, 0.4203], ["O", "2a", 0.0105, 0.3016, 0.8523], ["O", "2a", 0.066, 0.2445, 0.2018], ["O", "2a", 0.2512, 0.1987, 0.5599], ["O", "2a", 0.6165, 0.0284, 0.4163]], "relaxed_in": "r²SCAN+rVV10", "starting_structure": "a calculated one from the Alexandria database"}, "values": {"r²SCAN_gap_without_the_coupling_eV": 3.95, "r²SCAN_gap_with_the_coupling_eV": 3.94, "valence_top_at": "zone-boundary point k = (0, 0.5, 0)", "conduction_bottom_at": "near k = (0.5, 0.21, 0)", "valence_spin_splitting_meV": 0, "valence_spin_splitting_coefficient_α_eV_Å": "under 0.05", "conduction_spin_splitting_meV": 16}, "ground_state": {"method": "r²SCAN+rVV10", "program": "dft", "energy_above_hull_meV_per_atom": 50, "magnetic_order": "none"}, "notes_on_the_results": {"notes": ["Without the coupling, neither edge is a threefold level that lies clear of the other bands, so no split-off energy is given.", "Spins at the valence edge: the band's two branches lie within 1 meV of each other. Near the zone-boundary point k = (0, 0.5, 0) they have no splitting that is linear in k, or one with a coefficient under 0.05 eV Å. The fit gives about 0.041, which is too small to be resolved here.", "Spins at the conduction edge: the band's two branches lie 16 meV apart, with their spins along [2 0 3]. The edge is a valley away from the k-points at which time reversal makes them meet, so it has no linear coefficient. Of such points the band comes nearest to the edge at the zone-boundary point k = (0.5, 0.5, 0), 207 meV higher, near which its branches part by 2αk, with α of 0.13 eV Å roughly along [2 0 3], 0.05 along [0 1 0], and next to nothing at right angles to both.", "The remaining notes are on the crystal's structure and ground state.", "The crystal lies 50 meV per atom above another structure of this formula, a measured one (COD 9007637) in space group Pnma."]}, "run_times": {"this_property": ["r²SCAN single point, 2 runs (12 atoms): 20 s (252 k-points) and 25 s (60 k-points) on 4 vCPUs.", "r²SCAN single point with band energies (12 atoms, 60 k-points, bands at 137 k-points): 12 s on 16 vCPUs (AMD EPYC).", "r²SCAN single point with band energies, 2 runs (12 atoms, 60 k-points): 13 s (bands at 44 k-points) and 22 s (bands at 83 k-points) on 4 vCPUs (AMD EPYC).", "r²SCAN+SOC single point with band energies (12 atoms, 60 k-points, with a search for the band edges over many further k-points): 30 s on 16 vCPUs (AMD EPYC).", "Together these used 17 vCPU-minutes."]}}